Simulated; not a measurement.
{"series": "H adatoms on faces of Ni", "what_changes": "the face", "about": "These values are gathered from the members' own records, and the series may have further members that aren't given here. A pair of members is compared in the methods that have both. The methods disagree on it if two put it in opposite orders, each by more than any stated margin, and it's otherwise too close to tell if one is within that margin. Signs are counted likewise. A percentage is null where the mean size is within the margin. Agreement between methods doesn't show that they're right.", "quantities": [{"quantity": "barrier for hopping, in the easiest direction, in eV", "methods_and_checks": ["Plane-wave PAW in the DFT code. Sites and paths were searched on a learned potential that was corrected to each member's first method, and were converged in every semilocal one, while any hybrid's values are single points. A barrier for hopping is the highest saddle on the lowest route that was found from the adatom's lowest site to a copy of it, less that site's energy. On flat faces, mostly of metals, r²SCAN+rVV10's barriers have a median error of 26% against 87 measurements, which misses our mark of 20%."], "members": [{"member": "Ni(100)", "RPBE": 0.069, "r²SCAN+rVV10": 0.082}, {"member": "Ni(111)", "RPBE": 0.138, "r²SCAN+rVV10": 0.152}], "agreement": {"margin": 0.02, "r²SCAN+rVV10 against RPBE": {"on_each_member's_sign": {"agree": 2, "disagree": 0}, "on_each_pair's_order": {"agree": 1, "disagree": 0}, "mean_difference": 0.0135, "mean_absolute_difference_as_percent_of_the_mean_size": 13.0, "mean_absolute_difference_in_changes_between_members_as_percent_of_their_mean_size": 1.4}}}, {"quantity": "adsorption energy, in eV", "methods_and_checks": ["Plane-wave PAW in the DFT code. Sites and paths were searched on a learned potential that was corrected to each member's first method, and were converged in every semilocal one, while any hybrid's values are single points. An adsorption energy is from the clean slab and the free atom, and is negative where the atom binds. Against 26 measured adsorption energies of metal atoms, nearly all on metals, r²SCAN+rVV10's median error is 26% (0.53 eV; always guessing the measured median gives 15%), and it binds too strongly in 21. That misses our mark of 10%."], "members": [{"member": "Ni(100)", "RPBE": -2.624, "r²SCAN+rVV10": -2.956}, {"member": "Ni(111)", "RPBE": -2.701, "r²SCAN+rVV10": -2.96}], "agreement": {"margin": 0.02, "r²SCAN+rVV10 against RPBE": {"on_each_member's_sign": {"agree": 2, "disagree": 0}, "on_each_pair's_order": {"agree": 0, "disagree": 0, "too_close_to_tell": 1}, "mean_difference": -0.295, "mean_absolute_difference_as_percent_of_the_mean_size": 11.1, "mean_absolute_difference_in_changes_between_members_as_percent_of_their_mean_size": 94.8}}}]}